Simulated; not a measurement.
{"formula": "BaRuV2O8", "space_group": "P-3", "property": "magnetic ground state among collinear orders", "method": {"name": "r²SCAN", "program": "dft", "known_error": "On insulators without a U in our tests, it told rightly whether a magnet has a net moment or is an antiferromagnet in 124 of 135, missed measured ordered moments by 0.4 μB on average, and gave an order to 9 of 22 that really have none. Its competing phases and elements may have used any of our builds. Put on one zero, their energies agreed within 0.13 meV per atom in nine of ten, but about one magnetic run in fifty ended in another state."}, "notes": ["The moments are spins alone, and a site's is that within a sphere whose radius is about 0.4 of its atom's shortest bond. That holds only a third to three quarters of a 4d or 5d ion's spin.", "A label such as O2 counts that element's sites, in the structure's order.", "The nearest spins form triangles, whose three spins can't all be opposed. So a non-collinear order, which this search leaves out, may be lower."], "caution": "Some of these results are doubtful; see the notes after them.", "values": {"magnetic_order": "antiferromagnetic", "kind_of_order_is_decided_in_this_method": true, "net_moment_μB_per_formula_unit": 0.0, "site_moments_μB": {"Ru": [1.08, -1.08], "O2": [0.08, -0.08, 0.03, -0.03]}, "list_of_orders": [{"order": "the ground state's order (spins opposed in 2/3 of the Ru–Ru pairs at 5.33 Å and all at 7.29 Å)", "energy_meV_per_magnetic_atom": -9.2}, {"order": "spins opposed in 2/3 of the Ru–Ru pairs at 5.33 Å and none at 7.29 Å", "energy_meV_per_magnetic_atom": -3.6}, {"order": "parallel spins", "energy_meV_per_magnetic_atom": 0}, {"order": "spins opposed in none of the Ru–Ru pairs at 5.33 Å and all at 7.29 Å", "energy_meV_per_magnetic_atom": 0.6}]}, "structure": {"cell": {"a": 5.33, "c": 7.288}, "sites": [["Ba", "1a", 0, 0, 0], ["Ru", "1b", 0, 0, 0.5], ["V", "2d", "1/3", "2/3", 0.2681], ["O", "2d", "1/3", "2/3", 0.0416], ["O", "6g", 0.0772, 0.32, 0.335]], "relaxed_in": "r²SCAN", "starting_structure": "a calculated one from the Alexandria database"}, "ground_state": {"method": "r²SCAN", "program": "dft", "energy_above_hull_meV_per_atom": 39}, "notes_on_the_results": {"notes": ["By their coarse meshes of k-points, the list's energies can be several meV off.", "Spins are opposed in 2/3 of the Ru–Ru pairs at 5.33 Å and in all at 7.29 Å. The spins form alternating (011) layers, 3.9 Å apart.", "This is the lowest state found from 19 collinear starts. The list's distances and energies, per Ru, are from rougher runs with fewer k-points, on one structure close to the final one. With the two compared states relaxed and with the full k-points, this state lies 2.0 meV per Ru below parallel spins. In the list, the states at 0 and +0.6 are metals.", "Parallel spins gain 14.4 meV per Ru by a distortion that changes the crystal's symmetry, to which an opposed order led, and the comparison allows for that.", "In its magnetic order, a distortion strains the crystal by up to 0.8% and shifts atoms by up to 0.07 Å, which is averaged out in the structure that is given. Before that averaging, Ru has 6 O (2 at 1.92, 2 at 1.97 and 2 at 1.98 Å).", "Without a U, the gap in r²SCAN of a compound with moments on an open d shell can be several times too narrow.", "The ground state leaves out spin–orbit coupling, which is strong on Ru, and can change or remove the moments, and with them the order and any gap."]}}